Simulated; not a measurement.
{"formula": "Cu4Au", "space_group": "I4/m", "property": "plasma frequency and Fermi velocity", "method": {"name": "r²SCAN", "program": "The DFT code and BoltzTraP2 26.3.1", "known_error": "In our tests on 28 metals, its plasma frequencies missed the measured ones by 13% in the median and were mostly too high, most of all in the magnets Fe and FeSn, at 1.7 and 2.6 times the measured."}, "notes": ["BoltzTraP2 interpolated the bands from 414 irreducible k-points. The sums over the Fermi surface are at 300 K, without spin–orbit coupling. The plasma frequency is Drude's, unscreened. All electrons are taken to have one mean free path λ, which isn't calculated. Correlations that make electrons heavier are left out."], "structure": {"cell": {"a": 5.894, "c": 3.669}, "sites": [["Cu", "8h", 0.1926, 0.4042, 0], ["Au", "2a", 0, 0, 0]], "relaxed_in": "r²SCAN", "starting_structure": "a calculated one from the Alexandria database"}, "values": {"plasma_frequency_eV": 8.04, "rms_fermi_velocity_1e5_m_per_s": 10.6, "resistivity_times_mean_free_path_1e-16_ohm_m2": 8.24, "lowest_plasma_frequency_eV": 7.83, "highest_plasma_frequency_eV": 8.15, "resistivity_times_mean_free_path_along_best_axis_1e-16_ohm_m2": 7.97, "resistivity_times_mean_free_path_along_worst_axis_1e-16_ohm_m2": 8.82}, "ground_state": {"method": "r²SCAN", "program": "dft", "energy_above_hull_meV_per_atom": 10, "magnetic_order": "none"}, "notes_on_the_results": {"notes": ["The plasma frequency is 8.15 eV in the ab plane and 7.83 along c, with a root mean square of 8.04. On their own k-mesh, these sums have 0.28 states per eV and atom at the Fermi level.", "The resistivity times λ is 7.97 × 10⁻¹⁶ Ω m² in the ab plane and 8.82 along c, with a harmonic mean of 8.24."]}, "run_times": {"this_property": ["r²SCAN single point with band energies, 3 runs (5 atoms, 768 k-points): from 14 s (bands at 168 k-points) to 21 s (bands at 320 k-points) on 4 vCPUs (AMD EPYC), summing to 54 s.", "BoltzTraP2, band interpolation and Boltzmann transport, 2 runs (5 atoms, 4 bands): 10 s (168 irreducible k-points) and 11 s (414 irreducible k-points) on 4 vCPUs (AMD EPYC).", "Together these used 5.0 vCPU-minutes."]}}